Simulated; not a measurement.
{"formula": "Ti(PO4)F", "space_group": "C2/c", "property": "elastic stiffness", "method": {"name": "r²SCAN, from the stresses under strains of about 1% with the atoms relaxed, at 0 K", "program": "dft", "known_error": "In our tests of r²SCAN on semiconductors and insulators without moments, the bulk modulus was typically 6% from the measured one (167 crystals), and the shear modulus 4%, mostly too high (57)."}, "notes": ["The constants are the independent ones, in Voigt's notation, with x along a and y in the plane of a and b.", "The first three moduli are a polycrystal's, as Hill's means of Reuss's and Voigt's bounds, and they give the sound speeds and the Debye temperature. The hydrostatic bulk modulus is a single crystal's, in the limit of zero pressure. The minimum conductivity is Cahill's estimate of what vibrations alone would carry in the same solid fully disordered, at high temperature, and isn't the crystal's.", "An elastically stable crystal can still have unstable vibrations.", "The remaining notes are on the crystal's structure and ground state.", "In a wide-gap oxide of Ti, V, Nb, Ta, Mo or W, the gap in r²SCAN is typically 0 to 15% below the measured edge of absorption, by our tests."], "caution": "Some of these results are doubtful; see the notes after them.", "structure": {"cell": {"a": 7.334, "b": 7.122, "c": 7.317, "beta": 118.73}, "sites": [["Ti", "4c", 0.25, 0.25, 0], ["P", "4e", 0, 0.1286, 0.25], ["O", "8f", 0.1034, 0.2539, 0.1567], ["O", "8f", 0.1644, 0.0027, 0.4199], ["F", "4e", 0, 0.6684, 0.25]], "relaxed_in": "r²SCAN", "starting_structure": "a calculated one from the Materials Project"}, "values": {"bulk_modulus_GPa": 73.1, "shear_modulus_GPa": 55.4, "young_modulus_GPa": 133, "poisson_ratio": 0.2, "elastically_stable": true, "elastic_constants_GPa": {"C11": 283, "C12": 55.6, "C13": 91.2, "C22": 66.7, "C23": 12.1, "C33": 179, "C44": 30.7, "C55": 110, "C66": 68.8, "C15": -70.4, "C25": 0.1, "C35": 8.8, "C46": -6.6}, "density_g_per_cm3": 3.21, "hydrostatic_bulk_modulus_GPa": 52.1, "bulk_modulus_bounds_GPa": [52.1, 94.1], "shear_modulus_bounds_GPa": [44.1, 66.6], "universal_anisotropy_index": 3.4, "bulk_over_shear_modulus": 1.32, "young_moduli_along_x_y_z_GPa": [149, 52.9, 137], "linear_compressibilities_along_x_y_z_per_TPa": [-1.6, 15.3, 5.43], "longitudinal_sound_speed_km_per_s": 6.77, "transverse_sound_speed_km_per_s": 4.16, "mean_sound_speed_km_per_s": 4.59, "debye_temperature_K": 597, "minimum_lattice_thermal_conductivity_W_per_m_K": 1.6}, "ground_state": {"method": "r²SCAN", "program": "dft", "energy_above_hull_meV_per_atom": 0, "magnetic_order": "none"}, "notes_on_the_results": {"notes": ["The crystal is so anisotropic that its polycrystal's moduli are only a rough guide.", "The remaining notes are on the crystal's structure and ground state.", "The crystal's relaxation began in space group P-1 with 14 atoms in the primitive cell, and ended within 0.03 Å of the higher symmetry of space group C2/c."]}, "run_times": {"this_property": ["r²SCAN relaxation in a fixed cell for the elastic constants, 13 runs (14 atoms, 120 k-points): from 10 s (1 step) to 16 s (6 steps) on 16 vCPUs (AMD EPYC), summing to 3.0 min."]}}